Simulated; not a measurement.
{"material": "amorphous SiO₂/largely crystalline HfO₂ with an oxide layer of 75% Mg and 25% Sr", "family": "dipole layers between amorphous silica and largely crystalline hafnia", "design": {"dopant": "Sr", "codopant": "Mg", "share": 75}, "added_cations_1e14_per_cm2": {"Mg": 5.44, "Sr": 1.81}, "method": "Learned potentials made this structure. NEP89 quenched the two films, and PET-MAD relaxed them, and then, with every mass set to 25 u, melted the middle of the stack at 5000 K, held it at 3200 K for 4.5 ps, cooled it to 1400 K in 9 ps and then to 100 K, and relaxed it. r²SCAN at 500 eV (PAW, Γ point, dipole correction) then relaxed it for up to 12 steps, towards 0.12 eV/Å. Atoms tagged 0 stayed where the potentials put them, and those tagged 2 moved as one body. The undoped stacks' and crystalline oxides' values were calculated beforehand in the DFT code, with the same PAW files. A threshold shift is the vacuum step of a blank, which is the same stack with a layer of HfO₂, less this stack's.", "check_against_measurements": "This method missed its check: for six elements, differences between mean shifts were 0.32 V off, where 0.25 was allowed and predicting no change gives 0.44. That supports a large change's direction, and not its size. The other quantities are unchecked. Measured with Sr alone, in other stacks: the most negative of five caps of unknown dose (Kirsch et al., Applied Physics Letters, 2008), whose shifts were 0.25 to 0.6 V in size (Sivasubramani et al., VLSI Symposium 2007).", "limits": "There is no silicon channel, gate metal or fixed charge, and the layer was put at the interface by hand. The potentials have no explicit long-range electrostatics. PET-MAD's energies favour large dipoles more than r²SCAN's do, so it probably exaggerates differences between layers. The slab's free faces can set its gap. The melt's height is fixed by an assumed volume for each oxide, which the added thickness mostly repeats.", "note": "This is one small glass. Its step scatters from glass to glass by 0.6 to 1.2 V, depending on the layer, so only the mean of many is a prediction. A state's shares are as the DFT code divides it among the atoms, and another division would give other shares.", "zero_of_the_shifts": "The blank only adds HfO₂ to HfO₂, which should shift nothing, yet its vacuum step lies 0.26 ± 0.05 V from that of the stack with no layer, for an unknown cause. So the zero of these shifts is unsure by about that much, and those from the blank were mostly more negative than the measured ones.", "threshold_shift_of_all_cells_V": {"mean": -0.595, "standard_error": 0.08, "cells": 128, "mean_from_the_stack_with_no_layer": -0.33}, "r2SCAN": {"vacuum_step_hafnia_less_silica_eV": -0.479, "slab_gap_eV": 3.837, "highest_filled_state_shares": {"Si": 0.0, "O": 0.93, "Hf": 0.05, "Sr": 0.01, "Mg": 0.01}, "lowest_empty_state_shares": {"Si": 0.24, "O": 0.59, "Hf": 0.04, "Sr": 0.04, "Mg": 0.09}, "threshold_shift_V": -1.029, "largest_force_left_eV_per_angstrom": 0.843, "dopants": {"Mg": {"effective_coordination_number": 4.26, "oxygen_bond_angstrom": 2.023, "share_of_its_oxygens_on_Si": 0.53, "share_of_its_oxygens_on_Hf": 0.47}, "Sr": {"effective_coordination_number": 5.48, "oxygen_bond_angstrom": 2.599, "share_of_its_oxygens_on_Si": 0.5, "share_of_its_oxygens_on_Hf": 0.42}}, "Si_O_Si_bridges": 45, "oxygens_on_one_Si": 7, "O_O_bonds": 0}, "structure_from_the_learned_potentials": {"cell_angstrom": [10.5, 10.5, 29.0], "elements": "Si O O O O O O Si O Si O O Si O Si Si O O O O O O O Si O Si Si Si O Si O O Si O Si O O O Si Si O O O O O O Si Si O O O O O O Si Si O O O O O Si Si O O O O Si O Si O Si O Hf Hf O Hf Hf Hf O O Hf Hf O O Hf Hf O Hf O O O O O O O Hf O Hf Hf O O O Hf O O O O O O Hf O O Hf O O O Hf O O O Hf O O O Hf O Hf O O O O O O O Hf Hf O Hf Hf O O O O O O O Sr O Mg Mg Sr Mg O O O Mg O Mg Mg", "tags": "0001010101010001011001101010100111000001011010011110001100101100101111101222212122212212112121222111122122112211111112222221122111212121122121111111111111111111", "positions_angstrom": [[4.192, 7.309, 6.584], [10.113, 2.678, 7.26], [5.676, 0.878, 5.462], [2.339, 6.259, 11.382], [7.445, 2.252, 6.968], [5.002, 7.04, 12.539], [2.158, 2.069, 6.739], [6.069, 8.195, 11.932], [2.629, 6.923, 6.357], [1.62, 1.451, 12.939], [1.363, 6.406, 8.685], [8.244, 6.173, 15.121], [7.486, 5.762, 8.919], [6.693, 7.176, 8.806], [5.198, 10.013, 6.281], [8.573, 0.272, 10.143], [8.448, 8.192, 6.718], [7.756, 5.325, 10.428], [10.168, 6.374, 10.956], [10.499, 6.681, 6.317], [5.989, 3.708, 5.594], [3.705, 2.894, 10.595], [8.738, 5.218, 12.798], [3.377, 1.341, 7.534], [1.159, 8.433, 10.421], [1.363, 6.176, 7.057], [0.548, 9.356, 11.658], [5.959, 2.256, 6.345], [5.466, 1.933, 12.309], [1.162, 3.162, 7.42], [6.44, 9.789, 7.303], [0.568, 2.669, 13.457], [1.114, 6.831, 10.245], [9.848, 10.262, 11.022], [8.837, 1.728, 7.565], [5.156, 6.067, 6.225], [8.263, 9.516, 9.121], [6.666, 4.734, 7.965], [5.213, 7.354, 9.422], [0.313, 3.71, 14.673], [4.788, 8.552, 5.678], [3.111, 2.21, 13.18], [4.66, 6.029, 10.189], [4.737, 2.256, 7.445], [7.424, 0.593, 11.232], [1.644, 3.34, 8.976], [6.424, 5.077, 6.371], [6.536, 0.695, 12.591], [0.253, 8.355, 12.921], [0.868, 5.25, 14.524], [0.98, 3.101, 16.017], [8.926, 6.031, 8.235], [8.643, 1.626, 9.173], [3.774, 10.405, 6.951], [4.159, 2.882, 12.139], [8.594, 6.177, 11.535], [4.245, 7.67, 8.182], [7.83, 5.786, 5.87], [5.403, 8.542, 10.493], [1.404, 4.589, 6.734], [9.181, 3.675, 14.864], [8.155, 4.809, 14.295], [8.938, 6.659, 6.725], [8.978, 0.225, 6.953], [1.67, 10.334, 12.297], [2.813, 1.052, 9.032], [6.629, 4.338, 14.389], [2.315, 2.269, 10.02], [1.384, 1.965, 11.269], [4.03, 5.95, 11.686], [7.585, 7.488, 11.865], [8.029, 9.513, 7.51], [7.121, 2.06, 16.683], [9.518, 1.55, 23.111], [4.27, 9.383, 22.01], [0.771, 7.944, 23.534], [6.019, 1.548, 23.112], [0.76, 3.139, 18.13], [9.518, 6.799, 23.11], [4.47, 1.657, 19.199], [2.52, 8.267, 21.718], [7.768, 9.386, 22.013], [2.519, 6.796, 23.107], [4.227, 4.407, 19.83], [0.765, 5.504, 23.477], [0.769, 4.133, 22.008], [9.472, 5.826, 19.369], [7.764, 5.506, 23.483], [2.517, 0.551, 19.359], [0.803, 1.699, 19.655], [7.77, 2.698, 23.537], [0.78, 9.686, 19.828], [6.019, 3.019, 21.722], [1.644, 0.638, 14.522], [7.77, 7.948, 23.538], [4.268, 7.945, 23.536], [7.767, 4.136, 22.011], [9.537, 4.443, 17.897], [7.682, 8.428, 18.054], [6.054, 0.443, 19.476], [5.895, 9.649, 17.965], [2.519, 3.016, 21.716], [4.267, 2.695, 23.536], [4.231, 8.356, 18.324], [7.764, 0.257, 23.486], [9.507, 0.297, 21.526], [2.52, 4.454, 17.831], [9.542, 9.734, 17.904], [0.771, 2.695, 23.535], [2.514, 0.292, 21.525], [2.512, 5.76, 19.396], [4.243, 6.944, 19.722], [2.632, 7.096, 17.662], [4.172, 3.213, 17.904], [9.459, 7.203, 17.79], [4.234, 9.678, 19.921], [7.673, 1.677, 19.472], [0.769, 9.383, 22.009], [9.517, 8.271, 21.722], [6.014, 0.296, 21.526], [0.765, 0.254, 23.479], [4.269, 4.134, 22.009], [2.515, 5.542, 21.524], [2.557, 9.614, 17.932], [7.804, 8.692, 16.087], [6.019, 6.796, 23.11], [6.013, 5.545, 21.524], [5.99, 5.701, 19.371], [2.43, 1.863, 17.75], [0.788, 6.936, 19.499], [4.269, 0.254, 23.481], [7.668, 6.896, 19.5], [6.02, 8.269, 21.722], [4.34, 2.705, 15.999], [9.506, 5.546, 21.525], [7.893, 3.153, 18.083], [9.558, 0.56, 19.41], [9.518, 3.02, 21.722], [2.519, 1.547, 23.109], [0.742, 8.425, 18.076], [4.268, 5.503, 23.48], [7.782, 9.65, 19.843], [7.758, 4.416, 19.865], [0.798, 4.414, 19.834], [4.236, 4.529, 12.438], [5.82, 7.109, 17.678], [6.027, 9.58, 12.771], [8.775, 0.572, 15.722], [6.014, 4.25, 17.909], [1.639, 9.144, 14.361], [2.562, 1.899, 15.677], [5.944, 6.756, 15.197], [1.296, 6.624, 13.173], [7.151, 1.117, 13.994], [2.685, 7.429, 14.308], [9.609, 1.908, 17.816], [1.933, 6.55, 15.836], [0.667, 8.203, 16.001], [9.346, 7.524, 15.787], [6.125, 2.56, 15.087]]}, "structure_after_r2SCAN": {"cell_angstrom": [10.5, 10.5, 29.0], "elements": "Si O O O O O O Si O Si O O Si O Si Si O O O O O O O Si O Si Si Si O Si O O Si O Si O O O Si Si O O O O O O Si Si O O O O O O Si Si O O O O O Si Si O O O O Si O Si O Si O Hf Hf O Hf Hf Hf O O Hf Hf O O Hf Hf O Hf O O O O O O O Hf O Hf Hf O O O Hf O O O O O O Hf O O Hf O O O Hf O O O Hf O O O Hf O Hf O O O O O O O Hf Hf O Hf Hf O O O O O O O Sr O Mg Mg Sr Mg O O O Mg O Mg Mg", "tags": "0001010101010001011001101010100111000001011010011110001100101100101111101222212122212212112121222111122122112211111112222221122111212121122121111111111111111111", "positions_angstrom": [[4.192, 7.309, 6.584], [10.113, 2.678, 7.26], [5.676, 0.878, 5.462], [2.355, 6.342, 11.309], [7.445, 2.252, 6.968], [5.064, 7.055, 12.501], [2.158, 2.069, 6.739], [6.086, 8.257, 11.908], [2.629, 6.923, 6.357], [1.484, 1.529, 12.839], [1.363, 6.406, 8.685], [7.986, 6.346, 15.019], [7.486, 5.762, 8.919], [6.693, 7.176, 8.806], [5.198, 10.013, 6.281], [8.545, 0.288, 10.14], [8.448, 8.192, 6.718], [7.766, 5.354, 10.43], [10.175, 6.459, 10.898], [10.499, 6.681, 6.317], [5.989, 3.708, 5.594], [3.668, 2.921, 10.613], [8.754, 5.372, 12.77], [3.377, 1.341, 7.534], [1.174, 8.504, 10.319], [1.363, 6.176, 7.057], [0.569, 9.414, 11.559], [5.959, 2.256, 6.345], [5.341, 1.901, 12.343], [1.162, 3.162, 7.42], [6.44, 9.789, 7.303], [0.33, 2.732, 13.246], [1.123, 6.896, 10.202], [9.838, 10.317, 11.003], [8.837, 1.728, 7.565], [5.156, 6.067, 6.225], [8.263, 9.516, 9.121], [6.666, 4.734, 7.965], [5.213, 7.354, 9.422], [0.197, 3.876, 14.405], [4.788, 8.552, 5.678], [2.956, 2.328, 13.155], [4.67, 6.026, 10.182], [4.737, 2.256, 7.445], [7.405, 0.655, 11.228], [1.644, 3.34, 8.976], [6.424, 5.077, 6.371], [6.518, 0.747, 12.597], [0.258, 8.41, 12.794], [0.722, 5.395, 14.235], [0.98, 3.297, 15.671], [8.926, 6.031, 8.235], [8.643, 1.626, 9.173], [3.774, 10.405, 6.951], [4.106, 2.934, 12.159], [8.607, 6.276, 11.478], [4.245, 7.67, 8.182], [7.83, 5.786, 5.87], [5.378, 8.563, 10.474], [1.404, 4.589, 6.734], [9.091, 3.833, 14.8], [8.066, 4.975, 14.207], [8.938, 6.659, 6.725], [8.978, 0.225, 6.953], [1.688, 10.388, 12.229], [2.813, 1.052, 9.032], [6.62, 4.303, 14.206], [2.316, 2.276, 9.997], [1.315, 1.97, 11.183], [4.025, 6.012, 11.674], [7.616, 7.6, 11.766], [8.029, 9.513, 7.51], [6.688, 2.183, 17.02], [9.561, 2.122, 22.601], [4.313, 9.956, 21.5], [0.814, 8.517, 23.024], [6.062, 2.121, 22.601], [0.765, 3.644, 17.723], [9.561, 7.372, 22.6], [4.469, 2.215, 18.858], [2.563, 8.839, 21.207], [7.811, 9.959, 21.503], [2.562, 7.369, 22.597], [4.22, 4.953, 19.286], [0.809, 6.076, 22.966], [0.812, 4.705, 21.498], [9.485, 6.403, 18.898], [7.807, 6.078, 22.973], [2.572, 1.045, 18.906], [0.815, 2.227, 19.192], [7.813, 3.271, 23.027], [0.857, 10.206, 19.363], [6.062, 3.591, 21.211], [1.44, 0.777, 14.412], [7.813, 8.52, 23.027], [4.311, 8.517, 23.026], [7.811, 4.708, 21.501], [9.572, 4.964, 17.488], [7.626, 8.932, 17.511], [6.183, 1.12, 18.77], [5.88, 10.139, 17.418], [2.562, 3.589, 21.206], [4.31, 3.268, 23.025], [4.264, 8.913, 17.86], [7.807, 0.829, 22.975], [9.55, 0.87, 21.016], [2.497, 5.045, 17.212], [9.773, 10.321, 17.368], [0.814, 3.267, 23.025], [2.558, 0.865, 21.015], [2.548, 6.319, 18.916], [4.301, 7.503, 19.272], [2.702, 7.624, 17.263], [4.177, 3.697, 17.524], [9.44, 7.753, 17.389], [4.272, 10.245, 19.398], [7.828, 2.316, 19.278], [0.813, 9.955, 21.499], [9.561, 8.843, 21.212], [6.057, 0.868, 21.015], [0.809, 0.826, 22.968], [4.312, 4.706, 21.498], [2.559, 6.114, 21.014], [2.583, 10.155, 17.39], [8.034, 9.218, 15.631], [6.062, 7.369, 22.6], [6.056, 6.118, 21.014], [6.008, 6.292, 18.881], [2.496, 2.425, 17.396], [0.815, 7.471, 19.037], [4.312, 0.826, 22.971], [7.662, 7.461, 19.052], [6.063, 8.842, 21.212], [4.332, 3.118, 15.606], [9.55, 6.118, 21.014], [7.899, 3.667, 17.808], [9.613, 1.07, 18.931], [9.562, 3.593, 21.212], [2.562, 2.12, 22.598], [0.785, 8.927, 17.604], [4.312, 6.075, 22.97], [7.831, 10.235, 19.212], [7.758, 4.984, 19.363], [0.898, 4.957, 19.345], [4.192, 4.583, 12.434], [5.846, 7.624, 17.205], [6.017, 9.645, 12.74], [9.22, 0.996, 15.288], [6.022, 4.83, 17.378], [1.723, 9.249, 14.173], [2.576, 2.178, 15.343], [5.451, 6.331, 15.082], [1.313, 6.738, 13.036], [7.153, 1.251, 13.964], [2.778, 7.4, 14.137], [9.541, 2.464, 17.374], [1.889, 6.635, 15.687], [0.681, 8.329, 15.619], [9.273, 7.792, 15.359], [6.125, 2.587, 15.075]]}, "run_times": ["melt and quench of 2 cells with the learned potential PET-MAD, 64 runs (160 atoms): 2,382 to 5,599 s each on 4 vCPUs (AMD EPYC, Intel Xeon).", "r²SCAN relaxation, 128 runs (160 atoms): 110 to 929 s each on 16 vCPUs (AMD EPYC, Intel Xeon).", "HSE06 single point, 4 runs (160 atoms): 426 to 671 s each on 16 vCPUs (AMD EPYC)."]}